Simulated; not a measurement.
{"formula": "RbNp(PO4)2", "space_group": "P-3", "property": "magnetic ground state among collinear orders", "method": {"name": "r²SCAN", "program": "dft", "known_error": "On compounds of Ce, Yb and the actinides in our tests, it told rightly whether a magnet has a net moment or is an antiferromagnet in 29 of 41, and gave moments to 30 of 43 that have no magnetic order."}, "notes": ["The moments are spins alone, and a site's is that within a sphere whose radius is about 0.4 of its atom's shortest bond.", "The values with spin–orbit coupling rest on a further run, with no atom moved and the spins started along c. All the others leave it out. A small change in an actinide's spin doesn't show that the coupling matters little.", "A partly filled 5f shell has several states in r²SCAN, and a calculation can end in one that is up to 0.1 eV per atom above the lowest, with another gap and another ranking of the magnetic orders.", "The moments on neptunium are the spins alone, without the orbital moment, which opposes the spin and is usually as large or larger. The real moments on neptunium, and their order, may be quite different, or they may vanish.", "r²SCAN puts the filled 5f levels of neptunium too high and the empty ones too low, so the real gap may be much wider than r²SCAN's, as it was by 1.5 to 2 eV in our tests of three dioxides.", "With spin–orbit coupling a gap in r²SCAN is usually too narrow, so it needn't be nearer the real one than the gap without."], "caution": "Some of these results are doubtful; see the notes after them.", "values": {"magnetic_order": "ferromagnetic", "kind_of_order_is_decided_in_this_method": false, "net_moment_μB_per_formula_unit": 2.0, "magnetisation_T": 0.12, "site_moments_μB": {"Np": 1.85}, "with_spin_orbit": {"sizes_of_spin_moments_μB": {"Np": 1.74}, "net_spin_moment_μB_per_formula_unit": 1.9}, "without_it_on_the_same_k_points": {"sizes_of_spin_moments_μB": {"Np": 1.85}, "net_spin_moment_μB_per_formula_unit": 2.0}, "list_of_orders": [{"order": "spins opposed in none of the Np–Np pairs at 5.08 Å and all at 8.85 Å", "energy_meV_per_magnetic_atom": 0.0}, {"order": "parallel spins", "energy_meV_per_magnetic_atom": 0}, {"order": "spins opposed in 2/3 of the Np–Np pairs at 5.08 Å and half at 8.85 Å", "energy_meV_per_magnetic_atom": 1.6}, {"order": "spins opposed in 2/3 of the Np–Np pairs at 5.08 Å and none at 8.85 Å", "energy_meV_per_magnetic_atom": 1.7}]}, "structure": {"cell": {"a": 5.081, "c": 8.848}, "sites": [["Rb", "1a", 0, 0, 0], ["Np", "1b", 0, 0, 0.5], ["P", "2d", "1/3", "2/3", 0.2837], ["O", "2d", "1/3", "2/3", 0.1165], ["O", "6g", 0.0722, 0.3652, 0.3531]], "relaxed_in": "r²SCAN", "starting_structure": "a calculated one from the Alexandria database"}, "ground_state": {"method": "r²SCAN", "program": "dft", "energy_above_hull_meV_per_atom": 24}, "notes_on_the_results": {"notes": ["By their coarse meshes of k-points, the list's energies can be several meV off.", "The magnetic order is undecided, since the lowest states are too close to rank with confidence. One of them has opposed spins and no net moment, and the values are for another.", "This is the lowest state found from six collinear starts. The list's distances and energies, per Np, are from rougher runs with fewer k-points, on the structure relaxed from parallel spins. With the full k-points, and relaxed only where that promised a gain, the best other state lies within 0.1 meV per Np of it. The list leaves out further states, from +1.7 up.", "A run with spin–orbit coupling can settle in several states, so it was started both afresh and from the saved density of a run without the coupling. The start from the density gives the values with the coupling, since it ended 202 meV per Np atom below the fresh start, which had a gap of 0.14 eV. These starts can't rule out a still lower state. Each run that read the density was on the DFT code, and its time includes a repeat of the run that saved it."]}}